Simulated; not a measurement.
{"what": "the Al 2p, Zr 3d and O 1s XPS lines at a defect", "defect": "a vacancy of O", "place": "0.9 Å into the amorphous Al₂O₃ from interface 1, amorphous ZrO₂ under amorphous Al₂O₃", "stack": "amorphous ZrO₂ on amorphous Al₂O₃", "series": ["XPS lines: the O vacancy in a stack of amorphous ZrO₂ on amorphous Al₂O₃, by its depth at interface 1, amorphous ZrO₂ under amorphous Al₂O₃"], "model": "The clean cell has 250 atoms and is 11.0 × 11.0 Å in the plane. It repeats 12 Å of amorphous ZrO₂ and 11 Å of amorphous Al₂O₃, with no vacuum. The periodic stack has 12 Å of amorphous ZrO₂ and 11 Å of amorphous Al₂O₃, with two abrupt interfaces and no hydrogen. Both glasses were melted and quenched together, with walls to keep their cations from mixing, on the learned potential NEP89, and then annealed on the learned potential PET-MAD, while a restraint kept the layers from polarising along the normal. This one was chosen from 8 that r²SCAN relaxed, by their energies, gaps, built-in fields and odd coordinations. It was made with Hf, of which Zr then replaced all. r²SCAN aged it by keeping whichever of 294 local disturbances lowered it, and relaxed its atoms and its period at a fixed area. The glass rearranged a little on that replacement, with atoms moving by up to 1.3 Å. It is one model of many possible local structures.", "method": "XPS binding energies by ΔSCF in VASP 6.6.1, with plane waves to 420 eV and PAW potentials, in the screened hybrid HSE06, the meta-GGA r²SCAN and the GGA PBEsol, each self-consistent. A binding energy is the total energy with one core electron taken from one atom, less the ground state's, with the atoms held. The valence electrons relax about the hole. The hole is spherical and has no spin, and the other core electrons are frozen, so there are no multiplets, spin–orbit splittings, satellites or widths. The structures were relaxed beforehand in our DFT code's HSE06. The runs have the one k-point (¼, ¼, ¼). The electron leaves the cell, and the hole's periodic images are removed by this study's own solution of Komsa and Pasquarello's model, with the layers' calculated optical permittivities. That leaves a lone hole at its nearest interface, with the thick layer on each side going on for ever, and with any layer of under 8.5 Å between them as it is. No layer has free carriers. The defect has the lowest form that a search found near its site, from starts that were built by rule or proposed by learned potentials. It's named as it was built, and its bonds show what it became. Only a few of the added and near atoms have a hole. Most near ones were picked for a bond to an added atom or for the largest change of their potential in our DFT code, so they aren't typical. Each charge has the spin that a search for lower electronic states found in our DFT code, and keeps it with the hole. Of the charges that stayed at the defect, those given are up to three that HSE06 has lowest as the Fermi level crosses the gap of amorphous ZrO₂, with the one at its top, and the neutral one of a bare O vacancy. None under −4 was tried, and those over +4 only for some impurities and added protons. The defect's own images are removed by that model too, with static permittivities, and its cell is lined up with the clean stack at the far atoms. The PAW files are Al_GW, O and Zr_sv. VASP's warning from BRMIX comes once, as a charged cell's run starts from neutral atoms' densities, and is harmless there. Where mixing didn't settle, a run went on by direct minimisation, and any error from FEXCP is that first try's.", "known_errors": "Against measurements, this study's HSE06 values (r²SCAN's at metals) were off on average by 0.32 eV (28.4%) in 55 shifts of atoms at interfaces or defects (with the right sign in 50 of the 51 of 0.3 eV or more), 0.33 eV (12.1%) in 16 shifts between layers (with the right sign in 16 of the 16 of 0.3 eV or more) and 0.42 eV (42% of a typical shift of 1 eV) in 38 lines counted from another element's or from a metal's Fermi level. Our marks are 25% with nine right signs in ten for each of the first two groups, and 0.5 eV for the third. By those, the first misses. Without GeO₂'s values, whose miss led us to change Ge's PAW file, the first group was 0.29 eV (26.6%) off, and the first misses. 49 more measured values have no calculated one. A measured peak's assignment to a bonding is itself often inferred, and some were measured on another shell, as Ga's and Ge's 3d. Of the shifts in the first two groups, O's 12 were 0.50 eV (32.1%) off. As a test of the frozen core, HSE06's shifts between gas molecules were set against all-electron ΔSCF in PySCF: Al 2p was, on average over 2 shifts, 0.15 eV (12%) off; Zr 3d was, in one shift, 0.09 eV (4%) too large; O 1s was, on average over 15 shifts, 0.02 eV (1%) off. In r²SCAN, a cell of twice the area moved six shifts in three clean stacks by up to 0.04 eV (4% of a shift of 1 eV), and a 4 × 4 mesh of k-points by up to 0.01. A shift between two layers includes this model's interface dipole. Its error can only be judged from the band offsets, which have the functional's own error too. Over this study's defects the size checks average 0.02, 0.03 and 0.07 eV at charges 0, ±1 and ±2 (about 9, 3 and 6% of the initial-state changes), though far-reaching forms have none. At ±3 and ±4, where few have one, the correction for the defect's images averages 0.4 eV (25%). No higher charge has one, so those are the least sure. ", "notes": ["With the defect in charge +2, O50 lies 1.3 Å from its own site in the clean stack; 20 bonds beyond the defect's own atoms have formed or broken, so the changes include a rearrangement of the stack.", "With the defect in charge 0, 15 bonds beyond the defect's own atoms have formed or broken, so the changes include a rearrangement of the stack."], "conventions": "A shift is positive where the binding energy is higher, and counts from a layer's mean line in the clean stack: Al 2p from that of the amorphous Al₂O₃ and Zr 3d and O 1s from that of the amorphous ZrO₂. A mean line is that of the layer's regular inner atoms, with their mean initial state and the mean screening of up to three of them. A shift's initial-state part is that of the core's Kohn–Sham level in the ground state, and its final-state part is the rest, which comes from how the hole is screened. Each binding energy is calculated as a difference from the same line in a gas, and put on an absolute scale by the measured Al 2p at 79.33 eV in Al(C₅H₇O₂)₃ (as given in Schaaf, Lawrence Berkeley Laboratory preprint LBL-4176, 1975, on an old scale that is probably about 0.2 eV low) and O 1s at 539.9 eV in H₂O (as given in Huang, J. Chem. Theory Comput., 20, 7990, 2024). A shift uses no measured value. The valence edge of amorphous ZrO₂ is its bulk's, at the layer's middle in the clean stack, in each functional's own bands, and a crystal's includes spin–orbit coupling. Its distance from this cell's last filled level is our DFT code's, with r²SCAN's for PBEsol. A measurement from the Fermi level is higher by that level's height over the edge. An IAO charge is an atom's charge in our DFT code's intrinsic atomic orbitals, in HSE06, without the hole. Atoms keep their numbers in the clean stack. A depth counts from the plane that divides two layers, which an interface's own atoms can lie on either side of. Interface 1 is amorphous ZrO₂ under amorphous Al₂O₃. Interface 2 is amorphous ZrO₂ over amorphous Al₂O₃. Added atoms follow the last. A change is an atom's binding energy with the defect, less its own in the clean stack. Places in Å count from the defect's centre, with z across the layers.", "mean_lines_of_the_clean_stack": [{"line": "Zr 3d", "layer": "amorphous ZrO₂", "inner_atoms": 21, "of_which_a_hole_counts_in_the_mean": 3, "shift_eV": "the zero", "Zr 3d binding energy from the valence edge of amorphous ZrO₂, less that of gaseous ZrF₄ from the vacuum, eV": {"HSE06": -11.94, "r²SCAN": -11.14, "PBEsol": -10.84}, "standard_deviation_of_their_initial_state_shifts_in_PBEsol_eV": 0.17, "slope_of_the_layer's_initial_state_shifts_along_z_in_PBEsol_eV_per_nm": -0.05, "part of the line that is screening by the other layers, in the continuum model, eV": 0.04}, {"line": "O 1s", "layer": "amorphous ZrO₂", "inner_atoms": 39, "of_which_a_hole_counts_in_the_mean": 3, "shift_eV": "the zero", "O 1s binding energy from the valence edge of amorphous ZrO₂, eV": {"HSE06": 527.23, "r²SCAN": 527.95, "PBEsol": 528.38}, "standard_deviation_of_their_initial_state_shifts_in_PBEsol_eV": 0.19, "slope_of_the_layer's_initial_state_shifts_along_z_in_PBEsol_eV_per_nm": -0.05, "part of the line that is screening by the other layers, in the continuum model, eV": 0.04}, {"line": "Al 2p", "layer": "amorphous Al₂O₃", "inner_atoms": 23, "of_which_a_hole_counts_in_the_mean": 3, "shift_eV": "the zero", "Al 2p binding energy from the valence edge of amorphous ZrO₂, eV": {"HSE06": 71.8, "r²SCAN": 72.52, "PBEsol": 72.81}, "standard_deviation_of_their_initial_state_shifts_in_PBEsol_eV": 0.24, "slope_of_the_layer's_initial_state_shifts_along_z_in_PBEsol_eV_per_nm": -0.32, "part of the line that is screening by the other layers, in the continuum model, eV": -0.06}, {"line": "O 1s", "layer": "amorphous Al₂O₃", "inner_atoms": 39, "of_which_a_hole_counts_in_the_mean": 3, "shift_eV": {"HSE06": 0.86, "r²SCAN": 0.94, "PBEsol": 0.85}, "O 1s binding energy from the valence edge of amorphous ZrO₂, eV": {"HSE06": 528.09, "r²SCAN": 528.88, "PBEsol": 529.23}, "standard_deviation_of_their_initial_state_shifts_in_PBEsol_eV": 0.44, "slope_of_the_layer's_initial_state_shifts_along_z_in_PBEsol_eV_per_nm": -0.32, "part of the line that is screening by the other layers, in the continuum model, eV": -0.08}], "the_same_atoms_in_the_clean_stack": [{"atom": "Al123", "place": "1.7 Å into the amorphous Al₂O₃ from interface 1", "bonds_angstrom": {"O221": 1.811, "O100": 1.821, "O188": 1.823, "O116": 1.972, "O201": 2.005}, "iao_charge": 1.26, "Al 2p shift, eV": {"HSE06": 0.1, "r²SCAN": 0.08, "PBEsol": 0.06}, "parts_of_PBEsol's_shift_eV": {"initial_state": 0.28, "final_state": -0.22}}, {"atom": "Zr17", "place": "0.5 Å into the amorphous ZrO₂ from interface 1", "bonds_angstrom": {"O197": 2.108, "O201": 2.112, "O210": 2.113, "O50": 2.132, "O85": 2.152, "O93": 2.395, "O81": 2.454}, "iao_charge": 1.7, "Zr 3d shift, eV": {"HSE06": 0.37, "r²SCAN": 0.35, "PBEsol": 0.33}, "parts_of_PBEsol's_shift_eV": {"initial_state": 0.28, "final_state": 0.05}}, {"atom": "O88", "place": "at interface 1", "bonds_angstrom": {"Al131": 1.764, "Al124": 2.004, "Zr13": 2.076}, "bond_angles_degrees": [89, 133, 138], "iao_charge": -0.86, "O 1s shift, eV": {"HSE06": 0.16, "r²SCAN": 0.21, "PBEsol": 0.18}, "parts_of_PBEsol's_shift_eV": {"initial_state": -0.41, "final_state": 0.59}}, {"atom": "O50", "place": "1.8 Å into the amorphous ZrO₂ from interface 1", "bonds_angstrom": {"Zr15": 2.083, "Zr17": 2.132, "Zr2": 2.317, "Zr40": 2.73}, "iao_charge": -0.82, "O 1s shift, eV": {"HSE06": -0.54, "r²SCAN": -0.55, "PBEsol": -0.52}, "parts_of_PBEsol's_shift_eV": {"initial_state": -0.45, "final_state": -0.07}}], "with_the_defect": [{"charge": "+2", "net_spin_moment_mu_B": 0, "Fermi levels at which our DFT code's HSE06 has it lowest of the charges that stayed at the defect, in eV over the valence edge of amorphous ZrO₂ where that layer comes nearest, in a gap of 5.06 eV": [0.0, 4.1], "place": "0.9 Å into the amorphous Al₂O₃ from interface 1", "new_bonds_angstrom": {"Zr2–O100": 2.23, "Zr9–O237": 2.38, "Zr22–O83": 2.76, "Zr22–O94": 2.27, "O88–Al158": 1.8, "O95–Al124": 1.87, "O115–Al126": 2.0, "O119–Al149": 1.93, "Al123–O245": 1.83, "Al158–O238": 1.76, "Al159–O224": 2.15, "Al168–O208": 1.86, "Al169–O208": 1.91}, "broken_bonds_angstrom": {"Zr8–O226": 2.98, "Zr27–O192": 3.26, "Zr39–O110": 3.05, "Zr40–O50": 4.05, "O88–Al124": 2.58, "O95–Al155": 2.71, "O100–Al123": 2.83, "Al130–O243": 2.83, "Al134–O238": 2.43, "Al156–O208": 3.13, "Al158–O245": 4.05, "Al159–O208": 3.72}, "atoms_with_a_hole": [{"atom": "Al123", "which": "2.9 Å from the defect's centre", "place": "1.7 Å into the amorphous Al₂O₃ from interface 1", "bonds_angstrom": {"O221": 1.742, "O116": 1.758, "O188": 1.803, "O245": 1.83}, "iao_charge": 1.35, "Al 2p shift, eV": {"HSE06": 0.61, "r²SCAN": 0.55, "PBEsol": 0.52}, "parts_of_PBEsol's_shift_eV": {"initial_state": 0.68, "final_state": -0.16}, "change_eV": {"HSE06": 0.51, "r²SCAN": 0.47, "PBEsol": 0.46}, "parts_of_PBEsol's_change_eV": {"initial_state": 0.4, "final_state": 0.06}}, {"atom": "Zr17", "which": "2.5 Å from the defect's centre", "place": "0.7 Å into the amorphous ZrO₂ from interface 1", "bonds_angstrom": {"O50": 1.959, "O210": 2.053, "O197": 2.075, "O93": 2.131, "O85": 2.15, "O81": 2.236}, "iao_charge": 1.63, "Zr 3d shift, eV": {"HSE06": 0.28, "r²SCAN": 0.27, "PBEsol": 0.25}, "parts_of_PBEsol's_shift_eV": {"initial_state": 0.12, "final_state": 0.13}, "change_eV": {"HSE06": -0.09, "r²SCAN": -0.09, "PBEsol": -0.08}, "parts_of_PBEsol's_change_eV": {"initial_state": -0.16, "final_state": 0.08}}, {"atom": "O88", "which": "4.7 Å from the defect's centre", "place": "0.1 Å into the amorphous ZrO₂ from interface 1", "bonds_angstrom": {"Al158": 1.797, "Al131": 1.829, "Zr13": 2.171}, "bond_angles_degrees": [94, 117, 139], "iao_charge": -0.89, "O 1s shift, eV": {"HSE06": 1.35, "r²SCAN": 1.34, "PBEsol": 1.24}, "parts_of_PBEsol's_shift_eV": {"initial_state": 0.53, "final_state": 0.71}, "change_eV": {"HSE06": 1.18, "r²SCAN": 1.13, "PBEsol": 1.06}, "parts_of_PBEsol's_change_eV": {"initial_state": 0.94, "final_state": 0.12}}, {"atom": "O50", "which": "1.7 Å from the defect's centre", "place": "0.5 Å into the amorphous ZrO₂ from interface 1", "bonds_angstrom": {"Zr17": 1.959, "Zr15": 2.099, "Zr2": 2.271}, "bond_angles_degrees": [90, 103, 144], "iao_charge": -0.74, "O 1s shift, eV": {"HSE06": 0.36, "r²SCAN": 0.34, "PBEsol": 0.33}, "parts_of_PBEsol's_shift_eV": {"initial_state": 0.24, "final_state": 0.09}, "change_eV": {"HSE06": 0.9, "r²SCAN": 0.89, "PBEsol": 0.84}, "parts_of_PBEsol's_change_eV": {"initial_state": 0.69, "final_state": 0.15}}], "near_atoms_angstrom": {"O50": [0.92, -0.04, -1.42], "Zr17": [0.53, 1.86, -1.63], "O66": [-1.35, -1.52, -1.77], "O188": [0.91, -1.43, 2.19], "Al123": [1.85, -2.09, 0.8], "O100": [2.86, 0.55, 0.71], "O81": [1.13, 2.85, 0.28], "Al158": [-2.73, -1.23, -0.75], "O243": [-0.99, 1.96, 2.17], "O197": [-1.12, 2.78, -0.76], "Zr15": [0.9, -1.9, -2.4], "O221": [2.34, -1.98, -0.87], "Al127": [-0.67, 3.14, 0.98], "O245": [0.49, -3.3, 0.58], "O85": [-0.87, 1.15, -3.1], "Zr2": [3.19, -0.08, -1.41], "O232": [-3.33, -1.07, 0.89], "O88": [-3.61, -2.77, -0.98]}, "PBEsol's initial-state changes of the near atoms' lines, with no hole, eV": {"O50 1s": 0.69, "Zr17 3d": -0.16, "O66 1s": 0.47, "O188 1s": 0.23, "Al123 2p": 0.4, "O100 1s": 0.43, "O81 1s": 0.47, "Al158 2p": 0.19, "O243 1s": -0.36, "O197 1s": 0.81, "Zr15 3d": 0.39, "O221 1s": 0.4, "Al127 2p": 0.38, "O245 1s": 0.91, "O85 1s": 0.56, "Zr2 3d": 0.56, "O232 1s": 0.42}}, {"charge": "0", "net_spin_moment_mu_B": 0, "Fermi levels at which our DFT code's HSE06 has it lowest of the charges that stayed at the defect, in eV over the valence edge of amorphous ZrO₂ where that layer comes nearest, in a gap of 5.06 eV": [4.11, 5.06], "place": "0.9 Å into the amorphous Al₂O₃ from interface 1", "new_bonds_angstrom": {"Zr2–O100": 2.13, "Zr22–O94": 2.35, "O95–Al124": 2.27, "O115–Al126": 2.03, "O119–Al149": 1.95, "Al123–O245": 1.81, "Al158–O238": 1.99, "Al159–O224": 2.16, "Al168–O208": 1.85, "Al169–O208": 1.89}, "broken_bonds_angstrom": {"Zr2–O226": 2.85, "Zr27–O44": 2.9, "Zr27–O192": 3.07, "Zr39–O110": 2.98, "Zr40–O50": 3.47, "O100–Al123": 2.68, "Al156–O208": 3.12, "Al158–O245": 4.01, "Al159–O208": 3.61}, "atoms_with_a_hole": [{"atom": "Al123", "which": "2.8 Å from the defect's centre", "place": "1.7 Å into the amorphous Al₂O₃ from interface 1", "bonds_angstrom": {"O221": 1.739, "O116": 1.75, "O188": 1.798, "O245": 1.807}, "iao_charge": 1.32, "Al 2p shift, eV": {"HSE06": 0.18, "r²SCAN": 0.13, "PBEsol": 0.11}, "parts_of_PBEsol's_shift_eV": {"initial_state": 0.34, "final_state": -0.23}, "change_eV": {"HSE06": 0.09, "r²SCAN": 0.05, "PBEsol": 0.05}, "parts_of_PBEsol's_change_eV": {"initial_state": 0.06, "final_state": -0.01}}, {"atom": "Zr17", "which": "2.3 Å from the defect's centre", "place": "0.6 Å into the amorphous ZrO₂ from interface 1", "bonds_angstrom": {"O50": 2.065, "O197": 2.09, "O210": 2.108, "O85": 2.146, "O81": 2.262, "O93": 2.325, "Al158": 3.193}, "iao_charge": 1.53, "Zr 3d shift, eV": {"HSE06": -0.4, "r²SCAN": -0.35, "PBEsol": -0.27}, "parts_of_PBEsol's_shift_eV": {"initial_state": 0.08, "final_state": -0.35}, "change_eV": {"HSE06": -0.77, "r²SCAN": -0.7, "PBEsol": -0.6}, "parts_of_PBEsol's_change_eV": {"initial_state": -0.2, "final_state": -0.4}}, {"atom": "O88", "which": "4.8 Å from the defect's centre", "place": "0.2 Å into the amorphous Al₂O₃ from interface 1", "bonds_angstrom": {"Al131": 1.795, "Al124": 1.982, "Zr13": 2.036}, "bond_angles_degrees": [91, 134, 135], "iao_charge": -0.84, "O 1s shift, eV": {"HSE06": 0.31, "r²SCAN": 0.35, "PBEsol": 0.31}, "parts_of_PBEsol's_shift_eV": {"initial_state": -0.26, "final_state": 0.57}, "change_eV": {"HSE06": 0.15, "r²SCAN": 0.14, "PBEsol": 0.13}, "parts_of_PBEsol's_change_eV": {"initial_state": 0.15, "final_state": -0.02}}, {"atom": "O50", "which": "2.4 Å from the defect's centre", "place": "1.2 Å into the amorphous ZrO₂ from interface 1", "bonds_angstrom": {"Zr17": 2.065, "Zr15": 2.069, "Zr2": 2.148}, "bond_angles_degrees": [100, 103, 155], "iao_charge": -0.77, "O 1s shift, eV": {"HSE06": -0.01, "r²SCAN": -0.02, "PBEsol": 0.01}, "parts_of_PBEsol's_shift_eV": {"initial_state": 0.0, "final_state": 0.01}, "change_eV": {"HSE06": 0.53, "r²SCAN": 0.53, "PBEsol": 0.52}, "parts_of_PBEsol's_change_eV": {"initial_state": 0.45, "final_state": 0.07}}], "near_atoms_angstrom": {"Al158": [-1.89, -0.24, -0.31], "Zr17": [0.36, 1.72, -1.47], "O50": [1.18, -0.08, -2.07], "O66": [-1.63, -1.31, -1.81], "O188": [0.88, -1.41, 2.21], "Al123": [1.83, -1.98, 0.8], "O100": [2.77, 0.54, 0.73], "O81": [0.99, 2.81, 0.41], "O221": [2.37, -1.86, -0.85], "O197": [-1.17, 2.95, -0.75], "O245": [0.59, -3.27, 0.6], "O85": [-1.06, 1.22, -3.0], "O232": [-3.18, -0.99, 0.85], "Zr2": [3.19, 0.05, -1.3], "Zr15": [1.13, -2.08, -2.58], "O210": [2.44, 1.97, -1.61], "Al127": [-0.82, 3.28, 1.03], "O88": [-3.75, -2.96, -0.71]}, "PBEsol's initial-state changes of the near atoms' lines, with no hole, eV": {"Al158 2p": -0.39, "Zr17 3d": -0.2, "O50 1s": 0.45, "O66 1s": -0.14, "O188 1s": -0.08, "Al123 2p": 0.06, "O100 1s": 0.63, "O81 1s": 0.22, "O221 1s": 0.24, "O197 1s": 0.38, "O245 1s": 0.56, "O85 1s": 0.19, "O232 1s": -0.21, "Zr2 3d": 0.32, "Zr15 3d": -0.1, "O210 1s": -0.01, "Al127 2p": 0.32}}], "agreement_of_the_functionals_on_the_changes": {"margin": 0.1, "all methods": {"on_each_atom's_sign": {"agree": 6, "disagree": 0, "too_close_to_tell": 2}, "on_each_pair's_order": {"agree": 26, "disagree": 0, "too_close_to_tell": 2}}, "r²SCAN against HSE06": {"on_each_atom's_sign": {"agree": 6, "disagree": 0, "too_close_to_tell": 2}, "on_each_pair's_order": {"agree": 26, "disagree": 0, "too_close_to_tell": 2}, "mean_difference": -0.01, "mean_absolute_difference_as_percent_of_the_mean_size": 5.2, "mean_absolute_difference_in_changes_between_atoms_as_percent_of_their_mean_size": 5.7}, "PBEsol against HSE06": {"on_each_atom's_sign": {"agree": 6, "disagree": 0, "too_close_to_tell": 2}, "on_each_pair's_order": {"agree": 26, "disagree": 0, "too_close_to_tell": 2}, "mean_difference": -0.015, "mean_absolute_difference_as_percent_of_the_mean_size": 11.4, "mean_absolute_difference_in_changes_between_atoms_as_percent_of_their_mean_size": 12.4}}, "median minutes for one hole on 32 CPUs, with each functional starting from the last one's orbitals": {"PBEsol": 2.9, "r²SCAN": 3.8, "HSE06": 25.6}, "run_times": ["single points of the ground state in VASP, in PBEsol, then r²SCAN, then HSE06, 3 runs (249 to 250 atoms): 2,262 to 3,542 s each on 32 vCPUs (AMD EPYC).", "single points with a core hole in VASP, in PBEsol, then r²SCAN, then HSE06, 24 runs (249 to 250 atoms): 1,310 to 2,934 s each on 32 vCPUs (AMD EPYC, Intel Xeon)."]}